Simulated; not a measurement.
{"formula": "Si3N4", "space_group": "P6_3/m", "property": "point defect", "of": {"defect": "As on N's site", "site": ["N", "6h", 0.3303, 0.2991, 0.25]}, "method": {"name": "HSE06 supercell at one k-point, with the atoms relaxed from where r²SCAN left them after a search in PBEsol, and corrected for its size, with r²SCAN's changes of energy in a larger supercell of 168 atoms", "program": "VASP 6.6.1, with our DFT code for the band gap and the permittivities, and pydefect 0.10.1 for the correction", "known_error": "This sort of defect wasn't checked systematically, but donors' levels deeper than 0.1 eV were 0.3 eV from measured ones on average, and anion vacancies' 0.5 eV; those tests had no larger supercell and no relaxation in the hybrid. This method failed a later check on impurities of many sorts, though it would have passed without the cases in Ge. It missed 11 of 52 measured levels, and we allowed at most a fifth. With each missed one put at a band edge, it was off by 17% of the gap on average, and a guess of mid-gap by 24%. That leaves out 54 more, which it hadn't settled or hadn't been run for. Of the 33 in hosts other than Ge it missed 2, and was off by 9%, against that guess's 24%."}, "notes": ["VASP then relaxed the perfect cell and nine of the defect's structures in HSE06, on the same lattice. The perfect cell's atoms hardly moved. The valence-band top is the perfect cell's highest level, moved by r²SCAN's step from its k-point to the true top, and the gap of 5.8 eV is HSE06's by our DFT code.", "The remaining notes are on the crystal's structure and ground state.", "The gap in r²SCAN is typically 20 to 30% too narrow, by our tests."], "caution": "Some of these results are doubtful; see the notes after them.", "values": {"host_band_gap_eV": 5.77, "stable_charges": [2, 0, -3, -4], "further_charges_may_be_stable": true, "transition_levels": [{"charges": "+2/0", "above_valence_band_eV": 0.96, "below_conduction_band_eV": 4.81}, {"charges": "0/-3", "above_valence_band_eV": 5.16, "below_conduction_band_eV": 0.6}, {"charges": "-3/-4", "above_valence_band_eV": 5.29, "below_conduction_band_eV": 0.48}]}, "structure": {"cell": {"a": 7.606, "c": 2.906}, "sites": [["Si", "6h", 0.1755, 0.4061, 0.25], ["N", "2c", "1/3", "2/3", 0.25], ["N", "6h", 0.3303, 0.2991, 0.25]], "relaxed_in": "r²SCAN", "starting_structure": "a measured one from the Crystallography Open Database"}, "ground_state": {"method": "r²SCAN", "program": "our DFT code", "energy_above_hull_meV_per_atom": 0, "magnetic_order": "none"}, "notes_on_the_results": {"notes": ["Charges from +4 to −4 were calculated, in a supercell of 84 atoms whose images lie 9.6 Å apart. There, at one mean-value k-point, away from Γ, VASP relaxed 66 defect structures with PBEsol, and then, with r²SCAN, the best at each charge that the defect held. A relaxation stops, often at its first step in the second functional, once it is predicted to gain under 4 meV more in the first or 8 meV in the second, and that gain is counted. One that runs out of steps may have up to 50 meV left. The size correction (after Kumagai and Oba) uses a static permittivity of 7.7. Each of two sites of N had its own search through the charges. The numbers here are for the site N2, on which the defect costs least in r²SCAN, to within 0.1 eV, in mid-gap.", "With r²SCAN, VASP also relaxed the states that are stable or nearly so in a larger supercell, of 168 atoms whose images lie 13.2 Å apart, and corrected them likewise. That changed their energies by +0.13 eV at +3, +0.06 eV at +2, +0.01 eV at +1, −0.03 eV at 0, −0.05 eV at −1, +0.01 eV at −2, +0.01 eV at −3 and +0.01 eV at −4. HSE06 wasn't run in that cell, and its energies at those charges are given the same changes.", "As the Fermi level rises through the gap, the defect's charge goes from +2 to 0, then −3, then −4. (+2/0) lies 0.96 eV above the valence-band top and 4.81 eV below the conduction-band bottom. It takes more than one electron at once, but there the charge +1 lies 0.07 eV higher, so near that a negative U isn't shown. (0/−3) lies 5.16 eV above the valence-band top and 0.60 eV below the conduction-band bottom. It takes more than one electron at once (negative U), and there the charge −1 lies 0.17 eV higher and −2 lies 0.00 eV higher. (−3/−4) lies 5.29 eV above the valence-band top and 0.48 eV below the conduction-band bottom.", "Counting from the valence-band top, the study from r²SCAN's energies, in the same gap, has (+2/0) at 1.02 eV; (0/−3) at 5.16 eV; (−3/−4) at 5.36 eV.", "At a charge of 0, it has 3 Si at 2.18 Å, where N had 3 Si at 1.74 Å, and lies 0.9 Å off the site. At a charge of +2, it has 3 Si at 2.29 to 2.78 Å and 4 N at 2.43 to 2.75 Å, where N had 3 Si at 1.74 Å and 3 N at 2.81 Å, and lies 1.2 Å off the site, and one Si atom has moved 1.0 Å away from the defect's site. At a charge of −3, with one unpaired electron and 46% of the atoms' spin on one As and one Si, it has 4 Si at 2.27 to 2.64 Å and 1 N at 2.75 Å, where N had 3 Si at 1.74 Å and 1 N at 2.81 Å, and lies 2.0 Å off the site. At a charge of −4, it has 4 Si at 2.36 to 2.58 Å and 1 N at 2.82 Å, where N had 3 Si at 1.74 Å, and lies 2.0 Å off the site.", "The defect's own relaxation in HSE06 gained 0.05 eV at +4, 0.02 eV at +3, 0.01 eV at +2, 0.02 eV at +1, 0.00 eV at 0, 0.02 eV at −1, 0.01 eV at −2, 0.01 eV at −3 and 0.01 eV at −4.", "The following capture's numbers are only for information, and aren't settled, since one of its two states isn't counted as stable. At a charge of +2 the defect can capture an electron from the conduction-band bottom, which frees 4.74 eV. The atoms then move, by 2.7 amu^½ Å in mass-weighted distance, and give 1.18 eV to phonons, so the emission peaks at 3.56 eV. Of that relaxation, 0.21 eV is the correction for the cell's size, mostly for the ions' polarisation beyond it. The motion and its forces are only those within the cell. By the forces that set off that motion, the phonons' mean energy is 72 meV, and so the Huang–Rhys factor is 16. That makes the band 0.69 eV wide at half its height in the cold, and 0.73 eV at 300 K. The two states' parabolas cross 2.7 eV up, which is the classical barrier to capture without light. Any error in HSE06's gap passes into these energies. This capture is at the level (+2/+1), 1.02 eV above the valence-band top and 4.74 eV below the conduction-band bottom. That isn't among the levels above, since the state at a charge of +1 misses being stable by 0.07 eV where it comes nearest. In that state, with one unpaired electron and 47% of the atoms' spin on one As, it has 3 Si at 2.23 to 2.50 Å and 2 N at 2.68 Å, where N had 3 Si at 1.74 Å and 2 N at 2.81 Å, and lies 1.0 Å off the site, and one Si atom has moved 0.9 Å away from the defect's site.", "The levels on the other site are only for information, and are from r²SCAN's energies in the first supercell, counted from HSE06's valence-band top. On N1 it costs 0.71 eV more in mid-gap, and has (+2/+1) at 1.77 eV; (+1/0) at 2.50 eV; (0/−2) at 4.87 eV.", "At a charge of −3 and −4 it has moved so far that it is really an interstitial beside a vacancy. An electron that might trap itself beside it wasn't sought. Only the nearest neighbours are listed, so longer bonds may be left out. An element's sites are numbered in the order in which the structure lists them.", "In the study in r²SCAN, the last electron at a charge of −4 is bound hardly more deeply, if at all, than one that traps itself in the perfect crystal, which gains perhaps 0.28 eV with its self-interaction avoided. So it may belong or pass to the host, and that charge may not be stable. HSE06 often makes so wide a gap too narrow, by a few tenths of an eV or, in the widest, by over 2 eV, so levels may lie further from one edge or both than is given, and one just inside the true gap may be missed.", "The functionals r²SCAN and HSE06 agree that this defect can turn positive (a donor level) or negative (an acceptor level), and that it is stable at a charge of +2, 0, −3 and −4. A level counts here however deep it is, and needn't dope the crystal. Further charges may be stable in each. Of the levels that can be compared, (+2/0) differs most: r²SCAN and HSE06 put it 18% and 17% of the way up their gaps, and differ by 1% of the gap. These results aren't independent: the hybrid starts from r²SCAN's structures and spins and tries no other charge, and r²SCAN takes HSE06's band edges. The defect wasn't calculated in DD-RSH-CAM."]}, "run_times": {"this_property": ["Our DFT code, r²SCAN single point (14 atoms, 72 k-points): 5 s on 4 vCPUs (AMD EPYC).", "Our DFT code, HSE06 single point with band energies (14 atoms, 63 k-points, bands at 6 k-points): 34 s on 16 vCPUs (AMD EPYC).", "Our DFT code, r²SCAN single point with band energies (14 atoms, 160 k-points, bands at 4 k-points): 6 s on 4 vCPUs (AMD EPYC).", "Our DFT code, r²SCAN DFPT Γ-point phonons, permittivity and Born charges with their ground state (14 atoms, 72 k-points, further k-points of its own for the field's response): 18 s on 16 vCPUs (AMD EPYC).", "pydefect, finite-size charge corrections, 87 runs: 2 to 3 s each on 4 vCPUs, summing to 3.1 min.", "Its runs, timed or not, include those on the perfect crystal, and the semilocal search for the defect's structures."]}}